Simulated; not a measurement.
{"formula": "Ba7SiO4(BO3)3Br", "space_group": "P6_3mc", "property": "lattice thermal conductivity", "of": {"temperature_K": 300}, "method": {"name": "harmonic phonons by finite displacements in r²SCAN", "program": "Our DFT code for the forces and phonopy 4.13 for the interpolation, with our own scripts for the force constants and sums", "known_error": "In our tests of r²SCAN, 11 of 136 crystals with a measured structure had an imaginary mode, and in 7 crystals whose lowest mode was at 20i to 73i cm⁻¹, VASP's lay within 9 cm⁻¹ of it."}, "notes": ["The remaining notes are on the crystal's structure and ground state.", "The gap in r²SCAN is typically 20 to 30% too narrow, by our tests."], "caution": "Some of these results are doubtful; see the notes after them.", "structure": {"cell": {"a": 11.351, "c": 7.354}, "sites": [["Ba", "2b", "1/3", "2/3", 0], ["Ba", "6c", 0.1486, 0.8514, 0.3024], ["Ba", "6c", 0.4739, 0.5261, 0.6449], ["Si", "2b", "1/3", "2/3", 0.4097], ["B", "6c", 0.1853, 0.8147, 0.8497], ["O", "2b", "1/3", "2/3", 0.6313], ["O", "6c", 0.1653, 0.8347, 0.6716], ["O", "6c", 0.4102, 0.5898, 0.3261], ["O", "12d", 0.0934, 0.396, 0.9424], ["Br", "2a", 0, 0, 0.0201]], "relaxed_in": "r²SCAN", "starting_structure": "a measured one from the Crystallography Open Database"}, "values": {"conductivity_W_per_m_K": null}, "ground_state": {"method": "r²SCAN", "program": "our DFT code", "energy_above_hull_meV_per_atom": 4, "magnetic_order": "none"}, "notes_on_the_results": {"notes": ["No conductivity was calculated, since the Boltzmann equation needs every phonon to be real.", "There are imaginary modes at 4 of the 4 wavevectors that were calculated. The lowest calculated mode is 84i cm⁻¹ at Γ. It has 93% of its kinetic energy on O, and moves the atoms mostly perpendicular to c. O moves furthest. So the crystal would distort at 0 K, unless zero-point motion prevents it. Heat can make such a structure stable, which harmonic phonons can't show."]}, "run_times": {"this_property": ["Our DFT code, r²SCAN single point (50 atoms, 16 k-points): 49 s on 4 vCPUs (Intel Xeon).", "Our DFT code, r²SCAN single point, 135 runs: from 11 s (50 atoms, 16 k-points) to 99 s (100 atoms, 8 k-points) on 16 vCPUs, summing to 95 min.", "Our DFT code, r²SCAN DFPT permittivity and Born charges with their ground state (50 atoms, 12 k-points, further k-points of its own for the field's response): 48 s on 16 vCPUs (Intel Xeon).", "phonopy, phonon spectrum and thermal properties from given force constants (50 atoms): 9 s on 4 vCPUs (AMD EPYC).", "phonopy, phonon density of states from given force constants (50 atoms): 4 s on 4 vCPUs (AMD EPYC).", "Together these used 26 vCPU-hours."]}}